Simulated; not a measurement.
{"series": "ZrO2 with n Ge on cation sites and 2 uncompensated anion vacancies, in a cell of 32 formula units, stress-free", "what_changes": "the number n", "about": "These values are gathered from the members' own records, and the series may have further members that aren't given here. A pair of members is compared in the methods that have both. The methods disagree on it if two put it in opposite orders, each by more than any stated margin, and it's otherwise too close to tell if one is within that margin. Signs are counted likewise. A percentage is null where the mean size is within the margin. Agreement between methods doesn't show that they're right.", "quantities": [{"quantity": "the monoclinic (P2₁/c) phase's energy over the polar phase's, in meV per formula unit", "methods_and_checks": ["DFT, from structures that the learned potential PET-MAD proposed. Each semilocal functional has its own relaxations, and any other method is a single point on those of r²SCAN+rVV10. The nearest checks against measurements follow, for r²SCAN+rVV10. The tetragonal phase's energy over the monoclinic's at 0 K, against the heats of that change in hot HfO2 and ZrO2: 28% too high on 2 values (mark 30%); the change is 98% off. This missed our marks. Whether the dopants with which one lab found a high remanent polarisation (Y, La, Sr, Ba, Nd, Sm and Er) favour polar over monoclinic HfO2, at 6.25%, more than those with a low one (Al, Ga, In, Mg, Co and Ni): 42 of 42 pairs go the right way. This met our marks. The order within either group wasn't tested. Which way HfO2's phases move with more Y, Sr, Ba, Mg or Ce, against experiment: 5 of 6 go the right way. This met our marks. The wrong one is Mg's."], "members": [{"member": "n = 0 (Zr32O62)", "r²SCAN+rVV10": -26.6, "r²SCAN": -42.7, "PBEsol": -43.2, "LDA": -31.1, "HSE06": -53.9}, {"member": "n = 1 (Zr31GeO62)", "r²SCAN+rVV10": -24.8, "r²SCAN": -40.0, "PBEsol": -40.6, "LDA": -30.3, "HSE06": -52.1}, {"member": "n = 2 (Zr30Ge2O62)", "r²SCAN+rVV10": -16.8, "r²SCAN": -30.8, "PBEsol": -35.6, "LDA": -24.8, "HSE06": -43.3}], "agreement": {"margin": 2.0, "all methods": {"on_each_member's_sign": {"agree": 3, "disagree": 0}, "on_each_pair's_order": {"agree": 2, "disagree": 0, "too_close_to_tell": 1}}, "r²SCAN against r²SCAN+rVV10": {"on_each_member's_sign": {"agree": 3, "disagree": 0}, "on_each_pair's_order": {"agree": 2, "disagree": 0, "too_close_to_tell": 1}, "mean_difference": -15.1, "mean_absolute_difference_as_percent_of_the_mean_size": 66.4, "mean_absolute_difference_in_changes_between_members_as_percent_of_their_mean_size": 21.4}, "PBEsol against r²SCAN+rVV10": {"on_each_member's_sign": {"agree": 3, "disagree": 0}, "on_each_pair's_order": {"agree": 2, "disagree": 0, "too_close_to_tell": 1}, "mean_difference": -17.1, "mean_absolute_difference_as_percent_of_the_mean_size": 75.1, "mean_absolute_difference_in_changes_between_members_as_percent_of_their_mean_size": 30.6}, "LDA against r²SCAN+rVV10": {"on_each_member's_sign": {"agree": 3, "disagree": 0}, "on_each_pair's_order": {"agree": 2, "disagree": 0, "too_close_to_tell": 1}, "mean_difference": -6.0, "mean_absolute_difference_as_percent_of_the_mean_size": 26.4, "mean_absolute_difference_in_changes_between_members_as_percent_of_their_mean_size": 35.7}, "HSE06 against r²SCAN+rVV10": {"on_each_member's_sign": {"agree": 3, "disagree": 0}, "on_each_pair's_order": {"agree": 2, "disagree": 0, "too_close_to_tell": 1}, "mean_difference": -27.0, "mean_absolute_difference_as_percent_of_the_mean_size": 118.9, "mean_absolute_difference_in_changes_between_members_as_percent_of_their_mean_size": 8.2}}}, {"quantity": "the tetragonal (P4₂/nmc) phase's energy over the polar phase's, in meV per formula unit", "methods_and_checks": ["DFT, from structures that the learned potential PET-MAD proposed. Each semilocal functional has its own relaxations, and any other method is a single point on those of r²SCAN+rVV10. The nearest checks against measurements follow, for r²SCAN+rVV10. The tetragonal phase's energy over the monoclinic's at 0 K, against the heats of that change in hot HfO2 and ZrO2: 28% too high on 2 values (mark 30%); the change is 98% off. This missed our marks. Whether the dopants with which one lab found a high remanent polarisation (Y, La, Sr, Ba, Nd, Sm and Er) favour polar over monoclinic HfO2, at 6.25%, more than those with a low one (Al, Ga, In, Mg, Co and Ni): 42 of 42 pairs go the right way. This met our marks. The order within either group wasn't tested. Which way HfO2's phases move with more Y, Sr, Ba, Mg or Ce, against experiment: 5 of 6 go the right way. This met our marks. The wrong one is Mg's."], "members": [{"member": "n = 0 (Zr32O62)", "r²SCAN+rVV10": 18.7, "r²SCAN": 22.5, "PBEsol": 20.1, "LDA": 3.5, "HSE06": 23.3}, {"member": "n = 1 (Zr31GeO62)", "r²SCAN+rVV10": 4.5, "r²SCAN": 10.2, "PBEsol": 4.7, "LDA": -14.1, "HSE06": 12.1}, {"member": "n = 2 (Zr30Ge2O62)", "r²SCAN+rVV10": -16.0, "r²SCAN": -8.8, "PBEsol": -12.7, "LDA": -29.7, "HSE06": -5.9}], "agreement": {"margin": 2.0, "all methods": {"on_each_member's_sign": {"agree": 2, "disagree": 1}, "on_each_pair's_order": {"agree": 3, "disagree": 0}}, "r²SCAN against r²SCAN+rVV10": {"on_each_member's_sign": {"agree": 3, "disagree": 0}, "on_each_pair's_order": {"agree": 3, "disagree": 0}, "mean_difference": 5.57, "mean_absolute_difference_as_percent_of_the_mean_size": 42.6, "mean_absolute_difference_in_changes_between_members_as_percent_of_their_mean_size": 9.8}, "PBEsol against r²SCAN+rVV10": {"on_each_member's_sign": {"agree": 3, "disagree": 0}, "on_each_pair's_order": {"agree": 3, "disagree": 0}, "mean_difference": 1.63, "mean_absolute_difference_as_percent_of_the_mean_size": 12.5, "mean_absolute_difference_in_changes_between_members_as_percent_of_their_mean_size": 8.9}, "LDA against r²SCAN+rVV10": {"on_each_member's_sign": {"agree": 2, "disagree": 1}, "on_each_pair's_order": {"agree": 3, "disagree": 0}, "mean_difference": -15.8, "mean_absolute_difference_as_percent_of_the_mean_size": 121.2, "mean_absolute_difference_in_changes_between_members_as_percent_of_their_mean_size": 14.1}, "HSE06 against r²SCAN+rVV10": {"on_each_member's_sign": {"agree": 3, "disagree": 0}, "on_each_pair's_order": {"agree": 3, "disagree": 0}, "mean_difference": 7.43, "mean_absolute_difference_as_percent_of_the_mean_size": 56.9, "mean_absolute_difference_in_changes_between_members_as_percent_of_their_mean_size": 15.9}}}, {"quantity": "the polar phase's gap, in eV", "methods_and_checks": ["DFT, from structures that the learned potential PET-MAD proposed. Each semilocal functional has its own relaxations, and any other method is a single point on those of r²SCAN+rVV10. The gap counts a defect's level. The nearest checks against measurements follow. The HSE06 gap, against a film of Hf0.5Zr0.5O2: 6% too high on 1 value (mark 10%). This met our marks."], "members": [{"member": "n = 0 (Zr32O62)", "r²SCAN+rVV10": 1.6, "r²SCAN": 1.58, "PBEsol": 1.28, "LDA": 1.26, "HSE06": 2.22}, {"member": "n = 1 (Zr31GeO62)", "r²SCAN+rVV10": 2.11, "r²SCAN": 2.09, "PBEsol": 1.81, "LDA": 1.78, "HSE06": 2.64}, {"member": "n = 2 (Zr30Ge2O62)", "r²SCAN+rVV10": 2.87, "r²SCAN": 2.96, "PBEsol": 2.45, "LDA": 2.33, "HSE06": 3.61}], "agreement": {"margin": 0.03, "all methods": {"on_each_member's_sign": {"agree": 3, "disagree": 0}, "on_each_pair's_order": {"agree": 3, "disagree": 0}}, "r²SCAN against r²SCAN+rVV10": {"on_each_member's_sign": {"agree": 3, "disagree": 0}, "on_each_pair's_order": {"agree": 3, "disagree": 0}, "mean_difference": 0.0167, "mean_absolute_difference_as_percent_of_the_mean_size": 2.0, "mean_absolute_difference_in_changes_between_members_as_percent_of_their_mean_size": 8.7}, "PBEsol against r²SCAN+rVV10": {"on_each_member's_sign": {"agree": 3, "disagree": 0}, "on_each_pair's_order": {"agree": 3, "disagree": 0}, "mean_difference": -0.347, "mean_absolute_difference_as_percent_of_the_mean_size": 15.8, "mean_absolute_difference_in_changes_between_members_as_percent_of_their_mean_size": 9.4}, "LDA against r²SCAN+rVV10": {"on_each_member's_sign": {"agree": 3, "disagree": 0}, "on_each_pair's_order": {"agree": 3, "disagree": 0}, "mean_difference": -0.403, "mean_absolute_difference_as_percent_of_the_mean_size": 18.4, "mean_absolute_difference_in_changes_between_members_as_percent_of_their_mean_size": 16.5}, "HSE06 against r²SCAN+rVV10": {"on_each_member's_sign": {"agree": 3, "disagree": 0}, "on_each_pair's_order": {"agree": 3, "disagree": 0}, "mean_difference": 0.63, "mean_absolute_difference_as_percent_of_the_mean_size": 28.7, "mean_absolute_difference_in_changes_between_members_as_percent_of_their_mean_size": 16.5}}}, {"quantity": "the barrier to uniform reversal by the tetragonal structure, in meV per formula unit", "methods_and_checks": ["DFT, from structures that the learned potential PET-MAD proposed. Each semilocal functional has its own relaxations, and any other method is a single point on those of r²SCAN+rVV10. A barrier is its top over the starting state, so it leaves out the larger climb from any lower structure on the way. Barriers have no measured values. The nearest checks against measurements follow, for r²SCAN+rVV10. The steepest slope of a uniform reversal's energy against its polarisation, on the route where it's least, against the coercive fields along c of (111) HfO2 films with Ce, Y or Zr: 7.7 times as large on 5 values (mark 50%). This missed our marks. Films switch by nuclei and moving walls."], "members": [{"member": "n = 0 (Zr32O62)", "r²SCAN+rVV10": 43.7, "r²SCAN": 42.0, "PBEsol": 44.3, "LDA": 42.2, "HSE06": 41.5}, {"member": "n = 1 (Zr31GeO62)", "r²SCAN+rVV10": 33.5, "r²SCAN": 32.2, "PBEsol": 32.4, "LDA": 30.4, "HSE06": 32.1}, {"member": "n = 2 (Zr30Ge2O62)", "note": "No value, as the reversed state relaxed to a structure nearer to the tetragonal phase."}], "agreement": {"margin": 2.0, "all methods": {"on_each_member's_sign": {"agree": 2, "disagree": 0}, "on_each_pair's_order": {"agree": 1, "disagree": 0}}, "r²SCAN against r²SCAN+rVV10": {"on_each_member's_sign": {"agree": 2, "disagree": 0}, "on_each_pair's_order": {"agree": 1, "disagree": 0}, "mean_difference": -1.5, "mean_absolute_difference_as_percent_of_the_mean_size": 3.9, "mean_absolute_difference_in_changes_between_members_as_percent_of_their_mean_size": 3.9}, "PBEsol against r²SCAN+rVV10": {"on_each_member's_sign": {"agree": 2, "disagree": 0}, "on_each_pair's_order": {"agree": 1, "disagree": 0}, "mean_difference": -0.25, "mean_absolute_difference_as_percent_of_the_mean_size": 2.2, "mean_absolute_difference_in_changes_between_members_as_percent_of_their_mean_size": 16.7}, "LDA against r²SCAN+rVV10": {"on_each_member's_sign": {"agree": 2, "disagree": 0}, "on_each_pair's_order": {"agree": 1, "disagree": 0}, "mean_difference": -2.3, "mean_absolute_difference_as_percent_of_the_mean_size": 6.0, "mean_absolute_difference_in_changes_between_members_as_percent_of_their_mean_size": 15.7}, "HSE06 against r²SCAN+rVV10": {"on_each_member's_sign": {"agree": 2, "disagree": 0}, "on_each_pair's_order": {"agree": 1, "disagree": 0}, "mean_difference": -1.8, "mean_absolute_difference_as_percent_of_the_mean_size": 4.7, "mean_absolute_difference_in_changes_between_members_as_percent_of_their_mean_size": 7.8}}}, {"quantity": "the barrier to uniform reversal across the cation planes, in meV per formula unit", "methods_and_checks": ["DFT, from structures that the learned potential PET-MAD proposed. Each semilocal functional has its own relaxations, and any other method is a single point on those of r²SCAN+rVV10. A barrier is its top over the starting state, so it leaves out the larger climb from any lower structure on the way. Barriers have no measured values. The nearest checks against measurements follow, for r²SCAN+rVV10. The steepest slope of a uniform reversal's energy against its polarisation, on the route where it's least, against the coercive fields along c of (111) HfO2 films with Ce, Y or Zr: 7.7 times as large on 5 values (mark 50%). This missed our marks. Films switch by nuclei and moving walls."], "members": [{"member": "n = 0 (Zr32O62)", "r²SCAN+rVV10": 109.4, "r²SCAN": 125.4, "PBEsol": 112.8, "LDA": 102.5, "HSE06": 147.0}, {"member": "n = 1 (Zr31GeO62)", "r²SCAN+rVV10": 120.2, "r²SCAN": 134.4, "PBEsol": 124.4, "LDA": 118.0, "HSE06": 155.9}, {"member": "n = 2 (Zr30Ge2O62)", "r²SCAN+rVV10": 123.1, "r²SCAN": 133.9, "PBEsol": 123.3, "LDA": 119.6, "HSE06": 151.6}], "agreement": {"margin": 2.0, "all methods": {"on_each_member's_sign": {"agree": 3, "disagree": 0}, "on_each_pair's_order": {"agree": 2, "disagree": 1}}, "r²SCAN against r²SCAN+rVV10": {"on_each_member's_sign": {"agree": 3, "disagree": 0}, "on_each_pair's_order": {"agree": 2, "disagree": 0, "too_close_to_tell": 1}, "mean_difference": 13.7, "mean_absolute_difference_as_percent_of_the_mean_size": 11.6, "mean_absolute_difference_in_changes_between_members_as_percent_of_their_mean_size": 38.0}, "PBEsol against r²SCAN+rVV10": {"on_each_member's_sign": {"agree": 3, "disagree": 0}, "on_each_pair's_order": {"agree": 2, "disagree": 0, "too_close_to_tell": 1}, "mean_difference": 2.6, "mean_absolute_difference_as_percent_of_the_mean_size": 2.2, "mean_absolute_difference_in_changes_between_members_as_percent_of_their_mean_size": 29.2}, "LDA against r²SCAN+rVV10": {"on_each_member's_sign": {"agree": 3, "disagree": 0}, "on_each_pair's_order": {"agree": 2, "disagree": 0, "too_close_to_tell": 1}, "mean_difference": -4.2, "mean_absolute_difference_as_percent_of_the_mean_size": 3.6, "mean_absolute_difference_in_changes_between_members_as_percent_of_their_mean_size": 34.3}, "HSE06 against r²SCAN+rVV10": {"on_each_member's_sign": {"agree": 3, "disagree": 0}, "on_each_pair's_order": {"agree": 2, "disagree": 1}, "mean_difference": 33.9, "mean_absolute_difference_as_percent_of_the_mean_size": 28.9, "mean_absolute_difference_in_changes_between_members_as_percent_of_their_mean_size": 66.4}}}, {"quantity": "the barrier on the lowest free path found, in meV per formula unit", "methods_and_checks": ["DFT, from structures that the learned potential PET-MAD proposed. Each semilocal functional has its own relaxations, and any other method is a single point on those of r²SCAN+rVV10. A barrier is its top over the starting state, so it leaves out the larger climb from any lower structure on the way. On a free path the rows of atoms needn't reverse in step, so its barrier depends on the cell's size. The main method is r²SCAN+rVV10. The other methods have only the saddle that is highest in the main one. Barriers have no measured values. The nearest checks against measurements follow, for r²SCAN+rVV10. The steepest slope of a uniform reversal's energy against its polarisation, on the route where it's least, against the coercive fields along c of (111) HfO2 films with Ce, Y or Zr: 7.7 times as large on 5 values (mark 50%). This missed our marks. Films switch by nuclei and moving walls."], "members": [{"member": "n = 0 (Zr32O62)", "note": "Its own record lists a doubt. In r²SCAN and LDA no saddle was found near the free path's top, so it has no value there.", "r²SCAN+rVV10": 43.2, "PBEsol": 43.8, "HSE06": 41.1}, {"member": "n = 1 (Zr31GeO62)", "note": "No value, for a reason that its own record gives."}, {"member": "n = 2 (Zr30Ge2O62)", "note": "Not every route had a reversed state to search towards. Its own record lists a doubt. In r²SCAN no saddle was found near the free path's top, so it has no value there.", "r²SCAN+rVV10": 38.3, "PBEsol": 36.9, "LDA": 34.8, "HSE06": 50.2}], "agreement": {"margin": 2.0, "all methods": {"on_each_member's_sign": {"agree": 2, "disagree": 0}, "on_each_pair's_order": {"agree": 0, "disagree": 1}}, "PBEsol against r²SCAN+rVV10": {"on_each_member's_sign": {"agree": 2, "disagree": 0}, "on_each_pair's_order": {"agree": 1, "disagree": 0}, "mean_difference": -0.4, "mean_absolute_difference_as_percent_of_the_mean_size": 2.5, "mean_absolute_difference_in_changes_between_members_as_percent_of_their_mean_size": 40.8}, "HSE06 against r²SCAN+rVV10": {"on_each_member's_sign": {"agree": 2, "disagree": 0}, "on_each_pair's_order": {"agree": 0, "disagree": 1}, "mean_difference": 4.9, "mean_absolute_difference_as_percent_of_the_mean_size": 17.2, "mean_absolute_difference_in_changes_between_members_as_percent_of_their_mean_size": 285.7}}}, {"quantity": "the polarisation that reverses by the tetragonal structure, in μC/cm²", "methods_and_checks": ["DFT, from structures that the learned potential PET-MAD proposed. Each semilocal functional has its own relaxations, and any other method is a single point on those of r²SCAN+rVV10. The nearest checks against measurements follow, for r²SCAN+rVV10. The polarisation by the tetragonal route, against spontaneous ones inferred from Y-doped HfO2 films: 12% off on 3 values (mark 20%). This met our marks. That polarisation, against √3 times the remanent one of (111) HfO2 films with Ce, Y or Zr: 2.1 times as large on 5 values (mark 20%); the changes are 46% off; 2 of 2 go the right way. This missed our marks. A remanent value counts only the part of a film that is polar and switches."], "members": [{"member": "n = 0 (Zr32O62)", "r²SCAN+rVV10": 55.6, "r²SCAN": 53.7, "PBEsol": 56.8, "LDA": 58.9}, {"member": "n = 1 (Zr31GeO62)", "r²SCAN+rVV10": 47.3, "r²SCAN": 45.1, "PBEsol": 48.8, "LDA": 50.6}, {"member": "n = 2 (Zr30Ge2O62)", "note": "No value, as the reversed state relaxed to a structure nearer to the tetragonal phase."}], "agreement": {"margin": 0.3, "all methods": {"on_each_member's_sign": {"agree": 2, "disagree": 0}, "on_each_pair's_order": {"agree": 1, "disagree": 0}}, "r²SCAN against r²SCAN+rVV10": {"on_each_member's_sign": {"agree": 2, "disagree": 0}, "on_each_pair's_order": {"agree": 1, "disagree": 0}, "mean_difference": -2.05, "mean_absolute_difference_as_percent_of_the_mean_size": 4.0, "mean_absolute_difference_in_changes_between_members_as_percent_of_their_mean_size": 3.6}, "PBEsol against r²SCAN+rVV10": {"on_each_member's_sign": {"agree": 2, "disagree": 0}, "on_each_pair's_order": {"agree": 1, "disagree": 0}, "mean_difference": 1.35, "mean_absolute_difference_as_percent_of_the_mean_size": 2.6, "mean_absolute_difference_in_changes_between_members_as_percent_of_their_mean_size": 3.6}, "LDA against r²SCAN+rVV10": {"on_each_member's_sign": {"agree": 2, "disagree": 0}, "on_each_pair's_order": {"agree": 1, "disagree": 0}, "mean_difference": 3.3, "mean_absolute_difference_as_percent_of_the_mean_size": 6.4, "mean_absolute_difference_in_changes_between_members_as_percent_of_their_mean_size": 0.0}}}, {"quantity": "the polarisation that reverses across the cation planes, in μC/cm²", "methods_and_checks": ["DFT, from structures that the learned potential PET-MAD proposed. Each semilocal functional has its own relaxations, and any other method is a single point on those of r²SCAN+rVV10. The nearest checks against measurements follow, for r²SCAN+rVV10. The polarisation by the tetragonal route, against spontaneous ones inferred from Y-doped HfO2 films: 12% off on 3 values (mark 20%). This met our marks. That polarisation, against √3 times the remanent one of (111) HfO2 films with Ce, Y or Zr: 2.1 times as large on 5 values (mark 20%); the changes are 46% off; 2 of 2 go the right way. This missed our marks. A remanent value counts only the part of a film that is polar and switches."], "members": [{"member": "n = 0 (Zr32O62)", "r²SCAN+rVV10": 64.5, "r²SCAN": 65.9, "PBEsol": 64.1, "LDA": 63.6}, {"member": "n = 1 (Zr31GeO62)", "r²SCAN+rVV10": 68.4, "r²SCAN": 70.1, "PBEsol": 67.9, "LDA": 67.7}, {"member": "n = 2 (Zr30Ge2O62)", "r²SCAN+rVV10": 71.7, "r²SCAN": 73.5, "PBEsol": 70.5, "LDA": 69.9}], "agreement": {"margin": 0.3, "all methods": {"on_each_member's_sign": {"agree": 3, "disagree": 0}, "on_each_pair's_order": {"agree": 3, "disagree": 0}}, "r²SCAN against r²SCAN+rVV10": {"on_each_member's_sign": {"agree": 3, "disagree": 0}, "on_each_pair's_order": {"agree": 3, "disagree": 0}, "mean_difference": 1.63, "mean_absolute_difference_as_percent_of_the_mean_size": 2.4, "mean_absolute_difference_in_changes_between_members_as_percent_of_their_mean_size": 5.6}, "PBEsol against r²SCAN+rVV10": {"on_each_member's_sign": {"agree": 3, "disagree": 0}, "on_each_pair's_order": {"agree": 3, "disagree": 0}, "mean_difference": -0.7, "mean_absolute_difference_as_percent_of_the_mean_size": 1.0, "mean_absolute_difference_in_changes_between_members_as_percent_of_their_mean_size": 11.1}, "LDA against r²SCAN+rVV10": {"on_each_member's_sign": {"agree": 3, "disagree": 0}, "on_each_pair's_order": {"agree": 3, "disagree": 0}, "mean_difference": -1.13, "mean_absolute_difference_as_percent_of_the_mean_size": 1.7, "mean_absolute_difference_in_changes_between_members_as_percent_of_their_mean_size": 15.3}}}]}